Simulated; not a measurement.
{"formula": "BaRu(AsO4)2", "space_group": "P-3", "property": "electric field gradients and quadrupole couplings", "method": {"name": "r²SCAN", "program": "dft", "known_error": "In our tests on 74 crystals, none a known magnet or with a U, 83 quadrupole couplings lay typically 10% from the measured ones, but small ones can be far off, and in four salts with nearly degenerate d orbitals Fe's Mössbauer splittings were mostly 1.6 to 3 times too large."}, "notes": ["The gradients are for atoms at rest. Vzz is the tensor's principal value of largest size. A coupling is the size of eQVzz/h, for the isotope's tabulated quadrupole moment Q (Stone, IAEA, INDC(NDS)-0833, 2021). A site's number counts its element's sites in the structure's order.", "The remaining notes are on the crystal's structure and ground state.", "r²SCAN can choose the wrong magnetic order, or give one to a crystal that really has none."], "caution": "The crystal's structure or ground state is in some doubt; see the notes after the results.", "values": {"sites": {"Ba": {"Vzz_1e21_V_per_m2": 9.44, "asymmetry": 0.1, "isotope": "137Ba", "quadrupole_coupling_size_MHz": 53.9, "highest_NQR_line_MHz": 27.0}, "Ru": {"Vzz_1e21_V_per_m2": 19.2, "asymmetry": 0.48, "isotope": "101Ru", "quadrupole_coupling_size_MHz": 214, "highest_NQR_line_MHz": 61.7}, "As": {"Vzz_1e21_V_per_m2": -6.34, "asymmetry": 0.41, "Vzz_axis": "towards a neighbouring O", "isotope": "75As", "quadrupole_coupling_size_MHz": 47.7, "highest_NQR_line_MHz": 24.5}, "O1": {"Vzz_1e21_V_per_m2": 12.8, "asymmetry": 0.01, "isotope": "17O", "quadrupole_coupling_size_MHz": 7.91, "highest_NQR_line_MHz": 2.37}, "O2": {"Vzz_1e21_V_per_m2": 13.3, "asymmetry": 0.44, "isotope": "17O", "quadrupole_coupling_size_MHz": 8.21, "highest_NQR_line_MHz": 2.38}}}, "structure": {"cell": {"a": 4.989, "c": 7.867}, "sites": [["Ba", "1a", 0, 0, 0], ["Ru", "1b", 0, 0, 0.5], ["As", "2d", "1/3", "2/3", 0.2837], ["O", "2d", "1/3", "2/3", 0.0723], ["O", "6g", 0.0235, 0.3233, 0.3455]], "relaxed_in": "r²SCAN", "starting_structure": "a calculated one from the Alexandria database"}, "ground_state": {"method": "r²SCAN", "program": "dft", "energy_above_hull_meV_per_atom": 58, "magnetic_order": "ferromagnetic", "kind_of_order_is_decided_in_this_method": false}, "notes_on_the_results": {"notes": ["By Löwdin's projections, As's p orbital along the axis of Vzz holds 0.67 electrons, and the two across it 0.66 each on average. These counts move charge from anions to cations, so they compare only between sites with like neighbours, and to about 0.03 electron. In our tests an imbalance of under 0.2 electron followed the gradient poorly.", "The gradients are those of the magnetic state, whose order, uneven filling of the orbitals or slight distortion can give a site a gradient or an asymmetry that the structure's symmetry forbids. Where it makes a site's atoms differ, the largest is given. Vzz runs from +12.7 to +13.3 at O2. An NQR line leaves out the hyperfine field of that order, which would split it.", "The remaining notes are on the crystal's structure and ground state.", "The magnetic order is undecided, since the lowest states are too close to rank with confidence.", "A distortion to a lower symmetry strains the crystal by up to 0.2% and shifts atoms by up to 0.06 Å, which is averaged out in the structure that is given.", "Without a U, the gap in r²SCAN of a compound with moments on an open d shell can be several times too narrow.", "The ground state leaves out spin–orbit coupling, which is strong on Ru, and can change or remove the moments, and with them the order and any gap."]}, "run_times": {"this_property": ["r²SCAN single point with electric field gradients (12 atoms, 256 k-points, spin-polarised): 39 s on 16 vCPUs (AMD EPYC).", "r²SCAN single point (12 atoms, 256 k-points, spin-polarised): 44 s on 16 vCPUs (AMD EPYC).", "Together these used 22 vCPU-minutes."]}}